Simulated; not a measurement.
{"formula": "BaZrV2O8", "space_group": "C2/m", "property": "spin–orbit splittings at the band edges", "method": {"name": "r²SCAN with spin–orbit coupling", "program": "dft", "known_error": "In our tests on 11 semiconductors with no atom heavier than tellurium, r²SCAN's split-off energies were typically 5% under the measured ones (in Carrier and Wei, arXiv:cond-mat/0403409), while its gaps are usually too narrow, and its spin splittings have had only one test against measurement (Sakano et al., arXiv:1205.3005)."}, "notes": ["The bands, and so the gap, were made self-consistent with spin–orbit coupling, with no atom moved.", "The crystal has an inversion, which with time reversal keeps every level twofold, so no band's spins are split.", "Coordinates of k are in the reciprocal axes of the conventional cell.", "The remaining notes are on the crystal's structure and ground state.", "In our tests on thirteen oxides of pentavalent V, the gap in r²SCAN was from 13% narrower than the measured one to 30% wider, and more often wider."], "values": {"r²SCAN_gap_without_the_coupling_eV": 3.44, "r²SCAN_gap_with_the_coupling_eV": 3.44, "valence_top_at": "near k = (0.17, 0, −0.42)", "conduction_bottom_at": "Γ", "valence_spin_splitting_meV": 0, "valence_spin_splitting_coefficient_α_eV_Å": 0, "conduction_spin_splitting_meV": 0, "conduction_spin_splitting_coefficient_α_eV_Å": 0}, "structure": {"cell": {"a": 8.896, "b": 5.722, "c": 7.77, "beta": 92.94}, "sites": [["Ba", "2a", 0, 0, 0], ["Zr", "2c", 0, 0, 0.5], ["V", "4i", 0.3697, 0, 0.7194], ["O", "4i", 0.2276, 0, 0.565], ["O", "4i", 0.3062, 0, 0.9157], ["O", "8j", 0.024, 0.2472, 0.3037]], "relaxed_in": "r²SCAN", "starting_structure": "a calculated one from the Open Quantum Materials Database"}, "ground_state": {"method": "r²SCAN", "program": "dft", "energy_above_hull_meV_per_atom": 0, "magnetic_order": "none"}, "notes_on_the_results": {"notes": ["Without the coupling, neither edge is a threefold level that lies clear of the other bands, so no split-off energy is given."]}, "run_times": {"this_property": ["r²SCAN+SOC single point with band energies (12 atoms, 48 k-points, with a search for the band edges over many further k-points): 10 s on 16 vCPUs (AMD EPYC)."]}}